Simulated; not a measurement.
{"formula": "KAg3VTe4", "space_group": "R3m", "property": "magnetic ground state among collinear orders", "method": {"name": "r²SCAN+rVV10", "program": "dft", "known_error": "On metals of V to Ni other than oxides and halides in our tests, it told rightly whether a magnet has a net moment or is an antiferromagnet in 82 of 96, made strong magnets' net moments 14% too large on average, and gave moments to 13 of 22 that have no magnetic order. Its competing phases and elements may have used any of our builds. Put on one zero, their energies agreed within 0.13 meV per atom in nine of ten, but about one magnetic run in fifty ended in another state."}, "notes": ["The moments are spins alone, and a site's is that within a sphere whose radius is about 0.4 of its atom's shortest bond.", "A label such as Te2 counts that element's sites, in the structure's order.", "The values with spin–orbit coupling rest on a further run, with no atom moved and the spins started along c. All the others leave it out.", "The polarisation is averaged over about 0.1 eV.", "r²SCAN+rVV10 can give a metal moments that are too large, or that the real one lacks, and can choose the wrong order."], "caution": "Some of these results are doubtful; see the notes after them.", "values": {"magnetic_order": "ferromagnetic", "kind_of_order_is_decided_in_this_method": true, "net_moment_μB_per_formula_unit": 1.0, "magnetisation_T": 0.042, "site_moments_μB": {"V": 1.44, "Te2": -0.08, "Te1": -0.05}, "spin_polarisation_at_fermi_level_percent": 100, "whole_band_gap_of_the_insulating_spin_eV": 1.68, "with_spin_orbit": {"sizes_of_spin_moments_μB": {"V": 1.45}, "net_spin_moment_μB_per_formula_unit": 1.03}, "without_it_on_the_same_k_points": {"sizes_of_spin_moments_μB": {"V": 1.44}, "net_spin_moment_μB_per_formula_unit": 1.0}, "list_of_orders_from_another_structure_or_filling": [{"order": "parallel spins", "energy_meV_per_magnetic_atom": 0}, {"order": "spins opposed in 1/3 of the V–V pairs at 6.58 Å", "energy_meV_per_magnetic_atom": 16.8}, {"order": "spins opposed in all of the V–V pairs at 6.58 Å", "energy_meV_per_magnetic_atom": 84}]}, "structure": {"cell": {"a": 9.807, "c": 10.077}, "sites": [["K", "3a", 0, 0, 0], ["Ag", "9b", 0.1547, 0.8453, 0.4445], ["V", "3a", 0, 0, 0.6187], ["Te", "3a", 0, 0, 0.3567], ["Te", "9b", 0.1406, 0.8594, 0.7201]], "relaxed_in": "r²SCAN+rVV10", "starting_structure": "a calculated one from the Open Quantum Materials Database"}, "ground_state": {"method": "r²SCAN+rVV10", "program": "dft", "energy_above_hull_meV_per_atom": 117}, "notes_on_the_results": {"notes": ["By their coarse meshes of k-points, the list's energies can be several meV off.", "The runs in the list of orders had another structure, spin state or filling of the orbitals than the ground state, so their energies don't measure the coupling of its spins.", "The crystal's relaxation moved far from the starting structure.", "The crystal's relaxation began in space group P-43m with 9 atoms in the primitive cell, and didn't keep that symmetry.", "This is the lowest state found from 13 collinear starts. The list's distances and energies, per V, are from rougher runs with fewer k-points, on one structure close to the final one. With the two compared states relaxed and with the full k-points, the best other state lies 6.9 meV per V higher.", "The starting structure's symmetry leaves electrons in a partly filled degenerate level, so strains that split it were tried too, and led to this state.", "Parallel spins gain 328 meV per V on leaving the crystal's symmetry, under which the electrons share a degenerate level's orbitals equally. That comes from filling some of those orbitals rather than others, together with the distortion, and mostly from the filling if the atoms hardly move.", "It is a half-metal, with its gap in the minority spin."]}}